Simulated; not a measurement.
{"formula": "TiCuGeSi", "space_group": "P4/nmm", "property": "Bader charges", "method": {"name": "r²SCAN, with Bader's analysis of the density", "program": "our DFT code", "known_error": "In our tests on over 100 crystals, our DFT code's and VASP's mean charges of an element differed by 0.01 e in the median, and by about 0.3 e at most, in perchlorates, where our DFT code's match a calculation with all the electrons."}, "notes": ["A Bader charge is not an oxidation state: in a salt it's usually smaller, and in an alloy it also counts how the atoms share the space.", "Our own script averages the atoms' charges, and gives any maximum of the density on a bond between two like atoms of a non-metal or metalloid to those atoms.", "Electrons between the atoms, as in an electride, count as an atom's unless the density has a maximum there."], "structure": {"origin_choice": 2, "cell": {"a": 3.606, "c": 8.729}, "sites": [["Ti", "2c", 0.25, 0.25, 0.2738], ["Cu", "2a", 0.75, 0.25, 0], ["Ge", "2c", 0.25, 0.25, 0.808], ["Si", "2b", 0.75, 0.25, 0.5]], "relaxed_in": "r²SCAN", "starting_structure": "a calculated one from the Open Quantum Materials Database"}, "values": {"mean_charges_e": {"Ti": 1.32, "Cu": -0.14, "Ge": -0.66, "Si": -0.52}, "mean_basin_volumes_Å3": {"Ti": 10.1, "Cu": 12.3, "Ge": 17.6, "Si": 16.7}}, "ground_state": {"method": "r²SCAN", "program": "our DFT code", "energy_above_hull_meV_per_atom": 41, "magnetic_order": "none"}, "run_times": {"this_property": ["Our DFT code, r²SCAN single point with Bader charges (8 atoms, 768 k-points): 21 s on 4 vCPUs (AMD EPYC)."]}}